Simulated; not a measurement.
{"formula": "Sc4MnZn3", "space_group": "P4/mmm", "property": "magnetic moments under pressure", "method": {"name": "r²SCAN, from cells of slightly less and more volume with the shape and atoms relaxed, at 0 K", "program": "dft", "known_error": "In our tests of r²SCAN on three strongly magnetic metals, the net moment's fall with pressure was within 12% of the measured one in two of them, but three times too small in YFe₂, and in 29 crystals whose d ln m/d ln V was 1 or more, another meta-GGA found no magnetic order in half, and typically differed by a factor of two in the rest."}, "notes": ["The remaining notes are on the crystal's structure and ground state.", "r²SCAN can give a metal moments that are too large, or that the real one lacks, and can choose the wrong order."], "caution": "The crystal's structure or ground state is in some doubt; see the notes after the results.", "values": {"log_moment_slope_with_log_volume": 0.51, "hydrostatic_bulk_modulus_GPa": 75.2}, "structure": {"cell": {"a": 3.341, "c": 13.42}, "sites": [["Sc", "2g", 0, 0, 0.1268], ["Sc", "2g", 0, 0, 0.3759], ["Mn", "1c", 0.5, 0.5, 0], ["Zn", "1d", 0.5, 0.5, 0.5], ["Zn", "2h", 0.5, 0.5, 0.2511]], "relaxed_in": "r²SCAN", "starting_structure": "a calculated one from the Alexandria database"}, "ground_state": {"method": "r²SCAN", "program": "dft", "energy_above_hull_meV_per_atom": 22, "magnetic_order": "ferromagnetic", "kind_of_order_is_decided_in_this_method": false}, "notes_on_the_results": {"notes": ["With 2% less and more volume (steps of 0.02 in ln V), and the shape and atoms relaxed, in the same magnetic order, the pressure changes by +1.56 and −1.45 GPa, which is a bulk modulus of 75.2 GPa. Each 1% of volume changes a by 0.34% and c by 0.32%.", "The integral of the spin density's size, which is 0.63 μB per atom, changes by −1.03% when squeezed and by +1.00% when stretched, so d ln m/d ln V is 0.51. The net moment changes by −0.076 and +0.071 μB per formula unit.", "The remaining notes are on the crystal's structure and ground state.", "The magnetic order is undecided, since the lowest states are too close to rank with confidence."]}, "run_times": {"this_property": ["r²SCAN relaxation in a fixed cell, 5 runs (8 atoms, 576 k-points, spin-polarised): from 20 s (1 step) to 51 s (4 steps) on 16 vCPUs (Intel Xeon), summing to 2.6 min."]}}